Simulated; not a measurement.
{"property": "adsorption energy", "adsorbate": "H2O", "adsorbate_name": "water", "adsorbate_formula": "H2O", "surface": "bare Rh(111)", "series": ["Adsorption of the hydrides of C, N, O and F on bare Rh(111), changing the element", "Adsorption of the hydrides of group 16 on bare Rh(111), changing the element", "Adsorption of water and the alcohols, ROH, on bare Rh(111), changing the group R", "Adsorption of OHx on bare Rh(111), changing the number of H", "Adsorption of oxidants on bare Rh(111), changing the oxidant", "Adsorption of H2O on the close-packed faces of bare metals, changing the metal"], "definition": "The energy of the slab with one adsorbate, less those of the relaxed clean slab and the free adsorbate, so that a negative one means binding. It has no zero-point, thermal or spin–orbit term.", "method": "Plane-wave PAW DFT, with a dipole correction and Gaussian smearing of 0.2 eV, extrapolated to none. r²SCAN+rVV10 relaxed the slabs at a cutoff of 570 eV with a shifted 2×2 mesh, and their energies are single points with a Γ-centred 3×3 mesh. rev-vdW-DF2, vdW-DF2 and RPBE each relaxed the lowest structure and its references again, with no search of its own (so a looser form may be lower in it) and with the slab scaled to its own lattice, at 510 eV (570 for vdW-DF2). The free adsorbate is in a box, at Γ with 0.01 eV of smearing. The DFT code's cutoffs are the middle of a smooth edge, and its single points have its search for lower electronic states. The slab's runs have no spin, though r²SCAN+rVV10 would lower the clean one's free energy at this smearing by 0.10 eV by making it magnetic, which is probably an artefact.", "slab": "The slab was cut from the bulk crystal, with 4 atomic layers. The lowest 2 are held at the bulk's places. Its cell has 64 Rh, and one adsorbate on one side, which is 1.01 per nm².", "search": "The learned potential PET-MAD with D3 and another learned potential proposed poses from 208 starts and 24 further moves. DFT took a few steps in 9 trials, and went on to relax 4. The search was for the whole molecule, and didn't look for its reactions, whose products may lie much lower. Starts were put in contact, so a barrier may lie between the gas and a structure here.", "known_errors": "Against 16 measured energies of NH₃ and small organic molecules on Cu, Ag, Au and Pt, r²SCAN+rVV10 failed our check. It missed them by 0.22 eV on average (31% of their mean), always binding too strongly, and changes between like cases by 0.22 eV (42%). The other methods' errors in the energies were 11% in rev-vdW-DF2, 34% in vdW-DF2 and 55% in RPBE (4 cases). Against the RPA on its own structures, on Cu, Ru, Mo and TiN, r²SCAN+rVV10 bound molecules more strongly by 0.42 eV on average (44%, in 38 cases), and atoms and radicals by 0.45 eV (12%, in 17). rev-vdW-DF2 did so by 21% and 13%. In 70 random cases, two searches that were at least as thorough as this one differed by over 0.05 eV in five (by up to 1.2 eV, or about 50%), and in a sixth only one of them found a minimum with the molecule whole. So a lower structure is missed in a few per cent or more. In 25 cases, 1.3 to 2 times the area moved the energy by 0.02 eV on average (1%), and 0.19 at most. On ten metallic faces two more held layers moved CO's and O's energies by 0.06 eV on average (2%), and by 0.13 at most.", "adsorption_energy_eV": {"r²SCAN+rVV10": -0.64, "rev-vdW-DF2": -0.51, "vdW-DF2": -0.37, "RPBE": -0.12}, "agreement": "The 4 functionals agree on the sign. They span 0.52 eV, or 81% of r²SCAN+rVV10's value.", "in_r²SCAN+rVV10": {"geometry": {"about": "A bond here is a distance within 0.4 Å of the sum of two covalent radii, or 0.3 Å with H.", "binding": "Its O is bonded to 1 Rh of the surface.", "bonds_to_the_surface": {"adsorbate O (which had bonds to 2 H) to surface Rh": {"ang": [2.24], "bond_index_ICOBI": [0.2]}}, "height_of_its_lowest_O_over_the_outermost_Rh_ang": 2.31, "its_most_changed_bonds_free_and_adsorbed_ang": {"O–H": [[0.96, 0.969], [0.96, 0.969]]}, "angles_free_and_adsorbed_deg": {"at its bonded O": [[104.4], [105.4]]}, "largest_move_in_the_slab_but_for_H_ang": {"Rh": 0.07}, "shortest_distance_to_its_periodic_images_ang": 9.17}, "parts_of_the_energy_eV": {"straining_the_slab": 0.03, "straining_the_adsorbate": 0.01, "joining_the_two_in_those_shapes": -0.68}, "rVV10's_term_within_the_whole_eV": -0.15, "bader_charges_e": {"net_on_the_adsorbate's_atoms": 0.06, "at_its_closest_bonds_before_and_after": {"adsorbate O (which had bonds to 2 H)": [-1.14, -1.14], "surface Rh": [-0.06, 0.1]}}, "dipole_of_the_free_adsorbate_debye": 1.84, "work_function_clean_and_covered_eV": [5.23, 4.7], "d_band_centre_of_the_clean_site_from_the_fermi_level_eV": {"Rh": -1.91}, "vibrations": {"about": "Harmonic and unscaled. The slab is fixed but for atoms bonded to the adsorbate (unless 6.5 or more times as heavy as their partner), so some modes are partly the slab's. The zero-point change is with all of it fixed. The adsorbed list has only modes with over 12% of their kinetic energy on the adsorbate. Modes against the surface are rough, and those under 100 cm⁻¹ aren't listed.", "free_per_cm": [3914, 3808, 1639], "adsorbed_per_cm": [3760, 3662, 1592, 539, 517, 267, 137], "change_of_zero_point_energy_on_adsorption_eV": 0.07}, "structure": {"about": "In Å, from the slab's nearest atom, with z along the outward normal.", "cell_ang": [[10.714, 0.0, 0.0], [-5.357, 9.279, 0.0], [0.0, 0.0, 23.0]], "adsorbate": ["O -0.06 -0.03 2.24", "H -0.93 0.34 2.44", "H -0.13 -0.98 2.44"], "nearest_atoms_of_the_slab": ["Rh 0.00 0.00 0.00", "Rh -2.70 0.00 -0.07", "Rh -1.35 -2.33 -0.07", "Rh 1.34 -2.34 -0.07", "Rh -1.35 2.33 -0.07", "Rh 1.34 2.33 -0.07", "Rh 2.69 0.00 -0.07", "Rh -0.01 -4.64 -0.07", "Rh -4.03 2.32 -0.07", "Rh -0.01 -1.54 -2.21"]}}, "as_the_other_functionals_relaxed_it": {"rev-vdW-DF2": {"lattice_longer_by_percent": 0.6, "bond_from_its_O_to_Rh_ang": 2.27}, "vdW-DF2": {"lattice_longer_by_percent": 4.3, "bond_from_its_O_to_Rh_ang": 2.41}, "RPBE": {"lattice_longer_by_percent": 1.7, "bond_from_its_O_to_Rh_ang": 2.43}}, "orbital_levels_from_the_vacuum_eV": {"about": "An empty level within 1.2 eV of the vacuum is left out.", "r²SCAN+rVV10": {"free_adsorbate": {"highest_filled": -7.59}}}, "runs_below": "They are those on the slab with its adsorbate, and any that ran out of memory. The references' had like inputs, and are left out with their warnings. The first steps were stopped after six on purpose, which the DFT code can call a failure.", "run_times": ["relaxations with a learned potential, and not DFT (67 atoms): 14 s on one shared H100.", "search for poses with the learned potential PET-MAD-S 1.6.0 and D3 (67 atoms): 878 s on 16 vCPUs (AMD EPYC).", "r²SCAN+rVV10 first steps from several poses in the DFT code, 3 runs (67 atoms): 186 to 803 s each on 8 vCPUs (AMD EPYC).", "r²SCAN+rVV10 relaxation, 3 runs (67 atoms): 295 to 332 s each on 8 vCPUs (AMD EPYC).", "r²SCAN+rVV10 forces at displaced structures, for vibrations, in the DFT code (67 atoms): 1,550 s on 8 vCPUs (AMD EPYC).", "r²SCAN+rVV10 single point (67 atoms): 975 s on 8 vCPUs (AMD EPYC).", "rev-vdW-DF2 relaxation (67 atoms): 363 s on 8 vCPUs (AMD EPYC).", "rev-vdW-DF2 single point (67 atoms): 93 s on 8 vCPUs (AMD EPYC).", "vdW-DF2 relaxation (67 atoms): 345 s on 8 vCPUs (AMD EPYC).", "vdW-DF2 single point (67 atoms): 108 s on 8 vCPUs (AMD EPYC).", "RPBE relaxation (67 atoms): 110 s on 8 vCPUs (AMD EPYC).", "RPBE single point (67 atoms): 98 s on 8 vCPUs (AMD EPYC)."]}